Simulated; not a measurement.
{"formula": "Sr2Si", "space_group": "Pnma", "property": "point defect", "of": {"defect": "La on Sr's site", "site": ["Sr", "4c", 0.1506, 0.25, 0.5785]}, "method": {"name": "r²SCAN supercell at one k-point, searched from several starting structures in PBEsol, corrected for its size, and set against HSE06's band edges", "program": "VASP 6.6.1, with our DFT code for the band edges and the permittivity, and pydefect 0.10.1 for the correction", "known_error": "Twenty donors' levels were 0.15 eV from measured ones on average, but the seven deeper than 0.1 eV were 0.4 off and the worst 1.4; formation energies were 0.5 eV off for Schottky and Frenkel pairs, nearly all in halides, and a like calculation of neutral oxygen vacancies was 0.8 eV off."}, "notes": ["Charges from +1 to −1 were calculated, in a supercell of 48 atoms whose images lie 12.6 Å apart. There, at one mean-value k-point, away from Γ, VASP relaxed eleven defect structures with PBEsol, and then, with r²SCAN, the best at each charge that the defect held. A relaxation stops, often at its first step in the second functional, once it is predicted to gain under 4 meV more in the first or 8 meV in the second, and that gain is counted. One that runs out of steps may have up to 50 meV left. The size correction (after Kumagai and Oba) uses a static permittivity of 22 to 26 by axis. Of two sites it is on the one that is lowest at a charge of +1, by 0.36 eV in PBEsol. Its other charges were started only there, and on another site its levels may differ.", "Aligned by the mean electrostatic potential, HSE06's valence-band top lies 0.21 eV below r²SCAN's, and its conduction-band bottom 0.01 eV below r²SCAN's, whose gap is 0.62 eV with the supercell's settings. Unless it is said below, a deep level stays put while those edges move, so its depth changes by that edge's shift.", "Only the nearest neighbours are listed, so longer bonds may be left out."], "caution": "Some of these results are doubtful; see the notes after them.", "values": {"host_band_gap_eV": 0.82, "stable_charges": [1, 0], "further_charges_may_be_stable": true, "transition_levels": [{"charges": "+1/0", "above_valence_band_eV": 0.81, "below_conduction_band_eV": 0.01, "kind": "shallow donor"}], "formation_energy_with_fermi_level_at_valence_band_top_eV": {"+1": -0.62, "0": 0.19}, "formation_energy_with_fermi_level_in_mid_gap_eV": -0.21, "growth_for_these_energies": {"favours_the_defect": "most", "chemical_potentials_from_elements_at_0_K_eV": {"La": -0.29, "Sr": 0.0}, "in_equilibrium_with": ["elemental Sr", "solid La₄Si₃ (structure by analogy)"]}}, "structure": {"cell": {"a": 8.132, "b": 5.142, "c": 9.58}, "sites": [["Sr", "4c", 0.0187, 0.25, 0.1739], ["Sr", "4c", 0.1506, 0.25, 0.5785], ["Si", "4c", 0.2532, 0.25, 0.8985]], "relaxed_in": "r²SCAN", "starting_structure": "a measured one from the Crystallography Open Database"}, "ground_state": {"method": "r²SCAN", "program": "our DFT code", "energy_above_hull_meV_per_atom": 0, "magnetic_order": "none"}, "notes_on_the_results": {"notes": ["The level (+1/0) is shallow: no deeper state of its electron was found by a search that began in PBEsol, and a hydrogen-like model with a calculated band mass of 0.28 free-electron masses binds it by under 0.01 eV.", "At a charge of +1, it has 4 Si at 3.08 Å and 7 Sr at 3.76 to 3.90 Å, where Sr had 4 Si at 3.18 to 3.24 Å and 7 Sr at 3.76 to 3.86 Å.", "Where La has a partly filled d or f shell, its levels are less sure, since r²SCAN misplaces such a shell. At a charge of −1 the extra electrons spread widely from each of the search's usual starting structures that settled in PBEsol, whose conduction band lies too low. So four distorted starting structures were relaxed again at a k-point where that band lies 0.17 eV higher. None gave a settled structure with those electrons localised in the gap. A DX centre isn't ruled out.", "With the Fermi level less than 0.62 eV above the valence-band top its energy is below zero, so it would form until it had pushed the Fermi level back.", "The remaining notes are on the crystal's structure and ground state.", "At its size, the gap in r²SCAN is typically 20 to 40% too narrow, by our tests, and can be under half the real one."]}, "run_times": {"this_property": ["Our DFT code, r²SCAN single point (12 atoms, 24 k-points): 4 s on 4 vCPUs (Intel Xeon 6975P-C).", "Our DFT code, HSE06 single point with band energies (12 atoms, 54 k-points, bands at 3 k-points): 86 s on 32 vCPUs (AMD EPYC).", "Our DFT code, r²SCAN single point with band energies (12 atoms, 54 k-points, bands at 4 k-points): 6 s on 4 vCPUs (AMD EPYC 9R45).", "Our DFT code, r²SCAN DFPT Γ-point phonons, permittivity and Born charges with their ground state (12 atoms, 108 k-points, further k-points of its own for the field's response): 5.6 min on 4 vCPUs (Intel Xeon 6975P-C).", "pydefect, finite-size charge corrections, 10 runs: 2 to 3 s each on 4 vCPUs (AMD EPYC), summing to 27 s.", "Its runs, timed or not, include those on the perfect crystal, and any on an element, but not those behind its hull of competing phases."]}}